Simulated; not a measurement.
{"material": "amorphous Si₆₄N₁₆H₁₅O₅ at 2.135 g/cm³", "family": "covalent amorphous films", "design": {"base": "Si", "second": "N", "second_percent": 16, "third": "O", "third_percent": 5, "fourth": "H", "fourth_percent": 15, "packing": 88}, "nominal_atomic_percent": {"H": 15.0, "N": 16.0, "O": 5.0, "Si": 64.0}, "method": "One cell of this glass, which learned potentials quenched from the melt and DFT then relaxed. One cell's values scatter about the glass's. Springs hindered gas molecules from forming while it was hot, and O from bonding to C or H. The density is an input. So fast a quench leaves far more dangling bonds than a real film has, and the composition may really crystallise or unmix. VASP then calculated the cells in r²SCAN+rVV10 at one k-point, without spin. A cell counts as relaxed if no force is over 0.15 eV/Å. A learned potential proposes how the ions follow a strain or a field, and directions in which it slides are pinned. That can leave one cell's modulus a fifth too high. The moduli are Voigt's averages, an upper bound. Neighbours are counted within 0.4 Å of the sum of their covalent radii but not across four-membered rings, and their means are over the atoms other than hydrogen. The mean bond length averages each kind of bond's median, and leaves out bonds to hydrogen. The formation energy is from the elements' crystals and molecules, whose runs had their own cutoff and k-meshes, with no correction. The electrons' responses are plain r²SCAN's. The spectrum is of independent electrons on a finer mesh, with the empty bands raised by HSE06's shift. The index is at 633 nm, from ε∞ in a finite field, with that spectrum's dispersion. A defect's absorption can pull a cell's index below √ε∞.", "check_against_measurements": {"summary": "Against measurements on deposited films, at their measured densities, this method's mean error, and its root-mean-square error in a change, were: Young's modulus 15% high and 31% (9 cases, and 4 with no value); index 31% high and 76% (10 cases, and 7 with no value); dielectric constant κ 4% low and 23% (13 cases, and 1 with no value). Over amorphous materials of all sorts, they were 1% high and 2% for 50 bond lengths, and 1% high and 13% for 53 coordination numbers. The index did no better than predicting no change. No formation energy or thermal conductivity was compared.", "properties": {"Young's modulus": {"bar": "missed, with an error in a change of 31%, against a bar of 22% and 143% for predicting no change", "least_change_taken_as_resolved": "37%"}, "dielectric constant κ": {"bar": "missed, with an error in a change of 23%, against a bar of 15% and 40% for predicting no change", "least_change_taken_as_resolved": "27%"}, "mean bond length": {"bar": "missed, with an error in a change of 2.7% among films, against a bar of 2% and 22% for predicting no change", "least_change_taken_as_resolved": "4%"}, "mean coordination number": {"bar": "missed, with an error in a change of 13% (15% among films), against a bar of 10% and 69% for predicting no change", "least_change_taken_as_resolved": "17%"}}, "failed": {"refractive index": "an error in a change of 76%, against a bar of 3.5% and 18% for predicting no change"}}, "atoms_in_the_cell": {"H": 17, "N": 17, "O": 5, "Si": 70}, "density_g_per_cm3": 2.135, "youngs_modulus_gpa": 93.813, "mean_coordination": 3.696, "mean_bond_length_angstrom": 2.135, "formation_energy_ev_per_atom": -0.254, "pressure_gpa": -1.363, "bulk_modulus_gpa": 59.098, "shear_modulus_gpa": 37.968, "failures": [], "structure_from_the_learned_potential": {"cubic_cell_side_angstrom": 12.141, "positions_angstrom": {"H": [[8.615, 8.812, 0.798], [8.606, 0.693, 1.647], [10.614, 10.231, 11.309], [0.189, 11.15, 5.16], [6.919, 0.491, 3.033], [6.729, 11.591, 10.997], [3.893, 2.455, 10.494], [3.46, 1.916, 8.017], [8.604, 6.158, 7.335], [8.744, 9.386, 3.159], [8.732, 0.802, 5.591], [11.53, 4.396, 2.022], [8.097, 0.892, 10.687], [7.07, 2.63, 1.419], [9.493, 4.202, 2.901], [7.859, 2.632, 4.525], [11.93, 6.291, 3.096]], "N": [[10.736, 1.933, 2.541], [6.811, 7.643, 3.271], [7.74, 3.412, 10.264], [11.001, 2.659, 6.311], [6.954, 7.208, 11.618], [0.098, 1.943, 8.744], [7.538, 5.213, 4.235], [7.206, 3.566, 1.048], [10.024, 5.338, 5.293], [3.112, 2.491, 0.92], [3.399, 0.078, 11.368], [9.55, 1.517, 8.677], [1.333, 2.13, 11.349], [0.86, 1.288, 4.274], [8.919, 7.943, 5.3], [10.762, 7.651, 6.968], [9.405, 6.795, 2.834]], "O": [[9.149, 5.023, 12.002], [11.222, 10.35, 1.671], [9.432, 2.488, 0.083], [10.796, 0.373, 0.346], [1.01, 11.307, 0.111]], "Si": [[10.721, 2.629, 8.049], [0.292, 0.49, 7.775], [6.752, 10.138, 10.698], [3.937, 7.496, 1.486], [9.948, 5.973, 10.885], [2.694, 5.524, 2.242], [3.164, 8.922, 11.907], [4.605, 9.435, 10.092], [9.819, 1.368, 1.176], [7.503, 0.097, 6.061], [1.715, 8.25, 5.305], [4.897, 10.372, 3.626], [2.643, 11.123, 0.362], [11.032, 7.15, 2.271], [0.431, 9.168, 9.114], [0.339, 2.783, 10.163], [0.289, 1.32, 2.599], [8.052, 1.804, 9.537], [4.519, 7.553, 8.704], [4.53, 5.964, 5.1], [2.252, 5.685, 10.226], [5.156, 7.692, 6.585], [3.065, 1.758, 11.492], [2.258, 6.008, 4.556], [11.963, 11.681, 1.125], [2.483, 0.523, 4.448], [1.297, 4.338, 6.04], [5.882, 4.636, 1.474], [4.627, 5.627, 9.998], [0.491, 1.945, 5.885], [0.303, 7.583, 7.407], [1.753, 10.975, 8.38], [0.908, 5.41, 8.209], [2.055, 8.904, 2.804], [9.147, 5.432, 3.818], [3.143, 11.39, 6.478], [10.978, 3.526, 3.087], [6.003, 0.238, 4.184], [10.074, 9.046, 6.074], [7.104, 3.776, 5.096], [11.129, 4.559, 9.36], [11.896, 9.216, 2.671], [1.357, 7.85, 10.856], [7.874, 6.918, 10.108], [3.898, 9.378, 5.561], [8.439, 8.034, 3.654], [3.573, 11.511, 9.747], [4.306, 2.027, 4.15], [2.904, 11.106, 2.698], [1.275, 5.133, 0.33], [3.976, 3.429, 2.119], [4.845, 3.729, 5.701], [10.474, 10.107, 9.838], [8.671, 10.524, 7.241], [11.243, 4.123, 5.364], [6.561, 3.659, 7.317], [11.973, 9.732, 4.891], [5.471, 6.331, 12.048], [11.766, 6.785, 0.031], [6.195, 6.022, 3.441], [4.325, 0.698, 7.992], [1.378, 2.84, 0.867], [8.328, 9.21, 9.232], [9.535, 6.651, 6.304], [10.164, 11.988, 8.36], [5.83, 8.682, 2.269], [6.559, 1.384, 7.794], [8.327, 3.636, 11.898], [6.834, 4.727, 9.423], [7.199, 8.741, 0.323]]}}, "structure_relaxed_by_dft": {"cubic_cell_side_angstrom": 12.141, "positions_angstrom": {"H": [[8.615, 8.892, 0.714], [8.612, 0.722, 1.627], [10.514, 10.233, 11.342], [0.272, 11.124, 5.134], [6.911, 0.496, 3.046], [6.622, 11.58, 10.784], [3.896, 2.423, 10.478], [3.42, 1.882, 8.006], [8.624, 6.135, 7.286], [8.758, 9.401, 3.114], [8.714, 0.825, 5.623], [11.521, 4.456, 2.074], [8.071, 0.858, 10.719], [7.153, 2.627, 1.511], [9.444, 4.144, 2.936], [7.926, 2.64, 4.489], [11.945, 6.361, 3.107]], "N": [[10.761, 1.961, 2.522], [6.821, 7.642, 3.236], [7.717, 3.388, 10.272], [10.993, 2.685, 6.353], [6.969, 7.233, 11.584], [0.067, 1.914, 8.768], [7.535, 5.215, 4.217], [7.223, 3.543, 1.074], [10.05, 5.343, 5.237], [3.134, 2.474, 0.931], [3.397, 0.045, 11.401], [9.524, 1.507, 8.685], [1.339, 2.11, 11.379], [0.837, 1.295, 4.302], [8.967, 7.946, 5.25], [10.805, 7.642, 6.918], [9.399, 6.78, 2.789]], "O": [[9.092, 5.051, 11.997], [11.187, 10.419, 1.71], [9.468, 2.525, 0.069], [10.827, 0.407, 0.332], [1.004, 11.286, 0.104]], "Si": [[10.694, 2.642, 8.093], [0.274, 0.475, 7.781], [6.665, 10.109, 10.611], [4.034, 7.427, 1.386], [9.93, 5.964, 10.884], [2.752, 5.55, 2.249], [3.141, 8.892, 11.926], [4.524, 9.325, 10.033], [9.836, 1.395, 1.159], [7.485, 0.095, 6.071], [1.749, 8.22, 5.377], [4.873, 10.347, 3.636], [2.633, 11.091, 0.402], [11.025, 7.161, 2.241], [0.387, 9.186, 9.141], [0.31, 2.728, 10.203], [0.316, 1.352, 2.612], [8.023, 1.778, 9.56], [4.086, 7.504, 8.597], [4.572, 6.048, 5.169], [2.318, 5.753, 10.171], [5.392, 7.758, 6.664], [3.084, 1.738, 11.506], [2.299, 6.004, 4.584], [11.978, 11.706, 1.126], [2.471, 0.52, 4.468], [1.301, 4.358, 6.06], [5.893, 4.619, 1.467], [4.667, 5.651, 9.952], [0.478, 1.966, 5.92], [0.345, 7.602, 7.437], [1.73, 10.976, 8.415], [0.905, 5.44, 8.235], [1.994, 8.876, 2.881], [9.132, 5.446, 3.791], [3.132, 11.347, 6.491], [10.959, 3.547, 3.097], [5.989, 0.225, 4.196], [10.118, 9.046, 6.04], [7.149, 3.761, 5.089], [11.14, 4.538, 9.399], [11.838, 9.236, 2.658], [1.31, 7.853, 10.867], [7.866, 6.925, 10.072], [3.95, 9.308, 5.608], [8.446, 8.043, 3.609], [3.567, 11.471, 9.775], [4.297, 2.029, 4.195], [2.854, 11.085, 2.738], [1.336, 5.132, 0.329], [4.003, 3.409, 2.141], [4.887, 3.767, 5.696], [10.417, 10.121, 9.862], [8.681, 10.511, 7.195], [11.247, 4.12, 5.377], [6.608, 3.621, 7.294], [12.019, 9.713, 4.877], [5.505, 6.309, 12.008], [11.766, 6.739, 0.035], [6.171, 6.03, 3.444], [4.297, 0.663, 8.004], [1.403, 2.845, 0.894], [8.293, 9.205, 9.174], [9.56, 6.656, 6.266], [10.142, 11.983, 8.352], [5.827, 8.699, 2.249], [6.53, 1.345, 7.819], [8.315, 3.635, 11.902], [6.819, 4.699, 9.391], [7.183, 8.785, 0.281]]}}, "run_times": ["melt and quenches on learned NEPs in LAMMPS, and an anneal on PET-MAD-S 1.6, 6 runs (109 to 114 atoms): 4,905 to 5,211 s each on 4 vCPUs (AMD EPYC).", "r²SCAN+rVV10 relaxation in VASP, 6 runs (109 to 114 atoms): 392 to 1,427 s each on 16 vCPUs (AMD EPYC, Intel Xeon).", "r²SCAN response to a field in VASP, with no result: 109 s on 16 vCPUs (AMD EPYC).", "r²SCAN+rVV10 elastic constants in VASP, 6 runs (109 to 114 atoms): 1,155 to 1,651 s each on 16 vCPUs (AMD EPYC).", "HSE06 levels in VASP, 4 runs (109 to 114 atoms): 143 to 200 s each on 16 vCPUs (AMD EPYC, Intel Xeon).", "r²SCAN optical spectrum in VASP, 4 runs (109 to 114 atoms): 626 to 834 s each on 16 vCPUs (AMD EPYC, Intel Xeon).", "r²SCAN response to a field in VASP, 3 runs (109 to 114 atoms): 1,521 to 2,798 s each on 16 vCPUs (AMD EPYC, Intel Xeon).", "r²SCAN+rVV10 force constants in VASP, 3 runs (109 to 114 atoms): 735 to 1,147 s each on 16 vCPUs (AMD EPYC, Intel Xeon)."]}